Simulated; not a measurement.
{"formula": "Rb3CrCl7", "space_group": "P4/mbm", "property": "band gap", "method": {"name": "HSE06, without phonons or spin–orbit coupling", "program": "dft", "known_error": "In our tests on 44 magnetic insulators of 3d metals, HSE06 missed the measured gap, mostly an edge of absorption, by 0.7 eV on average, and was usually too wide."}, "notes": ["HSE06 can hold up moments and open a false gap in a compound that is really a metal, as many with one d electron or a mixed valence are.", "The remaining notes are on the crystal's structure and ground state.", "r²SCAN+U+rVV10 can choose the wrong magnetic order, or give one to a crystal that really has none."], "caution": "The crystal's structure or ground state is in some doubt; see the notes after the results.", "structure": {"cell": {"a": 9.571, "c": 6.75}, "sites": [["Rb", "2a", 0, 0, 0], ["Rb", "4h", 0.1771, 0.6771, 0.5], ["Cr", "2d", 0, 0.5, 0], ["Cl", "2b", 0, 0, 0.5], ["Cl", "4g", 0.1718, 0.6718, 0], ["Cl", "8k", 0.3804, 0.8804, 0.2431]], "relaxed_in": "r²SCAN+U+rVV10 (U = 1 eV on Cr)", "starting_structure": "a calculated one from the Alexandria database"}, "values": {"band_gap_eV": 0.79, "gap_type": "direct", "valence_top_at": "Γ", "conduction_bottom_at": "Γ", "least_direct_gap_eV": 0.79, "sizes_of_the_largest_moments_within_atomic_spheres_μB": {"Cr": 2.09}}, "ground_state": {"method": "r²SCAN+U+rVV10", "program": "dft", "energy_above_hull_meV_per_atom": 80, "band_gap_eV": 0.0, "magnetic_order": "ferromagnetic"}, "notes_on_the_results": {"notes": ["Both edges belong to the majority spin.", "The structure was relaxed as a metal's, since r²SCAN+U+rVV10 leaves it no gap.", "The remaining notes are on the crystal's structure and ground state.", "The ground state's Fermi level lies about 0.2 eV below a gap of about 2.3 eV, with 2 holes between them for every 22 atoms.", "The crystal comes out as a metal with its U, which suits insulators: a U favours moments, and an order of charges or orbitals that would open a gap can be missed."]}, "run_times": {"this_property": ["HSE06 single point with band energies, 3 runs (22 atoms, 36 k-points, spin-polarised): from 1.8 min (bands at 5 k-points) to 2.6 min (bands at 13 k-points) on 32 vCPUs (Intel Xeon), summing to 6.7 min.", "PBEsol+U single point, 6 runs (22 atoms, 8 k-points, spin-polarised): 28 to 55 s each on 4 vCPUs (Intel Xeon), summing to 4.2 min.", "PBEsol+U search for the lowest filling of the orbitals (22 atoms, 8 k-points, spin-polarised, light settings): 2.2 min on 4 vCPUs (Intel Xeon).", "Together these used 4.0 vCPU-hours."]}}